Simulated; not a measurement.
{"formula": "Ag2InAsS4", "space_group": "P1", "property": "band gap", "method": {"name": "HSE06, without phonons or spin–orbit coupling, but for the values that name the coupling", "program": "dft", "known_error": "In our tests on 80 compounds of Cu or Ag, HSE06 missed the measured gap by 0.35 eV on average, and was usually too narrow."}, "notes": ["HSE06's band edges were sought on its k-mesh, at points where the ground state's bands lie at or near their edges, and where its own levels pointed to a narrower gap. So a place that symmetry doesn't fix is usually taken from those bands, and is only rough.", "Coordinates of k are in the reciprocal axes of the conventional cell."], "caution": "The crystal's structure or ground state is in some doubt; see the notes after the results.", "structure": {"cell": {"a": 4.104, "b": 6.75, "c": 6.445, "alpha": 82.16, "beta": 72.65, "gamma": 92.71}, "sites": [["Ag", "1a", 0, 0, 0], ["Ag", "1a", 0.2006, 0.7935, 0.5744], ["In", "1a", 0.501, 0.4928, 0.0589], ["As", "1a", 0.7913, 0.2636, 0.5277], ["S", "1a", 0.2399, 0.1362, 0.2927], ["S", "1a", 0.5733, 0.8304, 0.8388], ["S", "1a", 0.8697, 0.5737, 0.3101], ["S", "1a", 1.0244, 0.3683, 0.7815]], "relaxed_in": "r²SCAN", "starting_structure": "a calculated one from the Alexandria database"}, "values": {"band_gap_eV": 1.53, "gap_type": "indirect", "valence_top_at": "zone-boundary point k = (0, 0.5, 0.5)", "conduction_bottom_at": "near k = (0.15, 0.27, 0.49)", "least_direct_gap_eV": 1.62, "least_direct_gap_at": "zone-boundary point k = (0, 0.5, 0.5)", "band_gap_with_spin_orbit_eV": 1.51}, "ground_state": {"method": "r²SCAN", "program": "dft", "energy_above_hull_meV_per_atom": 67, "band_gap_eV": 0.92, "magnetic_order": "none"}, "notes_on_the_results": {"notes": ["The gap with spin–orbit coupling is HSE06's, less the 0.02 eV that the coupling takes from the gap in r²SCAN on this structure.", "The remaining notes are on the crystal's structure and ground state.", "The crystal's relaxation moved far from the starting structure."]}, "run_times": {"this_property": ["HSE06 single point with band energies (8 atoms, 96 k-points, bands at 6 k-points): 27 s on 16 vCPUs (AMD EPYC).", "r²SCAN+SOC single point with band energies (8 atoms, 96 k-points, with a search for the band edges over many further k-points): 32 s on 16 vCPUs (AMD EPYC).", "Together these used 16 vCPU-minutes.", "Of these, the runs added for a study of the band edges with spin–orbit coupling (methods run: r²SCAN+SOC) used 8.5 vCPU-minutes.", "A calculation may also rest on runs that weren't added for it."]}}